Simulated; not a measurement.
{"formula": "HfSnTe3", "space_group": "Pnma", "property": "Mössbauer parameters", "of": {"nucleus": "119Sn"}, "method": {"name": "r²SCAN+rVV10", "program": "dft", "known_error": "In our tests its isomer shifts missed 27 measured ones by 0.12 mm/s on average, and its splittings were typically a quarter off, and too large for tin(II)."}, "notes": ["The parameters are for atoms at rest. Velocities are for the γ ray of 23.87 keV. The splitting has the sign of eQVzz, for the excited level's tabulated quadrupole moment Q of −132 mb (Stone, IAEA, INDC(NDS)-0833, 2021).", "The isomer shift is against CaSnO₃ or SnO₂, from the density at the nucleus by a straight line that is fitted to the measured shifts of 27 sites. How well it ranks similar crystals hasn't been tested.", "Spin–orbit coupling is left out, which can move the gradients at and beside Hf, Sn and Te. In our tests it moved some heavy elements' by next to nothing, and Bi's in Bi₂Se₃ by over half.", "The remaining notes are on the crystal's structure and ground state.", "The ground state's band edges weren't searched for again with spin–orbit coupling, so its gap with that may be too wide. The ground state's two gaps alone don't show whether spin–orbit coupling has inverted the bands.", "With spin–orbit coupling a gap in r²SCAN+rVV10 is usually too narrow, unless the bands are inverted, so it needn't be nearer the real one than the gap without."], "caution": "The crystal's structure or ground state is in some doubt; see the notes after the results.", "structure": {"cell": {"a": 10.365, "b": 4.081, "c": 15.514}, "sites": [["Hf", "4c", 0.1568, 0.25, 0.0483], ["Sn", "4c", 0.0562, 0.25, 0.6613], ["Te", "4c", 0.0173, 0.25, 0.8877], ["Te", "4c", 0.1706, 0.25, 0.4841], ["Te", "4c", 0.2624, 0.25, 0.2197]], "relaxed_in": "r²SCAN+rVV10", "starting_structure": "a guess, made by putting other elements into another crystal's structure, and relaxing or resizing it with learned potentials"}, "values": {"sites": {"Sn": {"isomer_shift_mm_per_s": 3.28, "quadrupole_splitting_mm_per_s": 0.68, "Vzz_1e21_V_per_m2": -7.75, "asymmetry": 0.63, "Vzz_axis": "at 45° to its shortest bond (to Te)"}}}, "ground_state": {"method": "r²SCAN+rVV10", "program": "dft", "energy_above_hull_meV_per_atom": 21, "magnetic_order": "none"}, "notes_on_the_results": {"notes": ["By Löwdin's projections, Sn's valence shell holds 1.85 s and 1.97 p electrons, of which the p orbital along the axis of Vzz holds 0.74 electrons, and the two across it 0.62 each on average. These counts move charge from anions to cations, so they compare only between sites with like neighbours, and to about 0.03 electron. In our tests an imbalance of under 0.2 electron followed the gradient poorly. In a few test crystals an s electron was worth about +3.6 mm/s of shift, and a p electron −0.4.", "The remaining notes are on the crystal's structure and ground state.", "In r²SCAN+rVV10, a gap as narrow as this crystal's is often half the real one, or less."]}, "run_times": {"this_property": ["r²SCAN+rVV10 single point with electric field gradients (20 atoms, 60 k-points): 18 s on 16 vCPUs (AMD EPYC).", "r²SCAN+rVV10 single point (20 atoms, 60 k-points): 38 s on 16 vCPUs (AMD EPYC).", "Together these used 15 vCPU-minutes."]}}